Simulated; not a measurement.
{"formula": "In2SeS2", "space_group": "I4_1md", "property": "electronic permittivity and Born charges", "method": {"name": "HSE06 perturbation theory, with the ions held, on the structure from r²SCAN+rVV10", "program": "dft", "known_error": "In our tests of HSE06 on 19 crystals without moments, the electronic permittivity was typically 2% from the measured one, and at worst 35% too low."}, "notes": ["Those differ slightly, which adds to the error of any difference between the runs, and can by itself fail a check.", "The indices and the reflectance, at normal incidence, hold well below the gap and above the vibrations, and the polarisability is by Clausius and Mossotti's relation. A single permittivity is a mean over directions, and the single index and the reflectance follow from the mean electronic permittivity. The principal indices are listed lowest first, and the birefringence is their spread.", "Tensors have x along a and y in the plane of a and b, and a Born tensor is that of the atom at its site's listed position, with a row for each direction of the field.", "The structure's stability wasn't tested in HSE06.", "The remaining notes are on the crystal's structure and ground state.", "The gap in r²SCAN+rVV10 is typically 20 to 30% too narrow, by our tests."], "caution": "Some of these results are doubtful; see the notes after them.", "structure": {"cell": {"a": 7.324, "c": 11.245}, "sites": [["In", "8b", 0, 0.234, 0], ["Se", "4a", 0, 0, 0.6066], ["S", "8b", 0, 0.2499, 0.2194]], "relaxed_in": "r²SCAN+rVV10", "starting_structure": "a calculated one, made by putting other elements into a structure from the Materials Project or the Crystallography Open Database and relaxing it with the learned potential PET-OMat"}, "values": {"electronic_permittivity": 4.65, "refractive_index": 2.16, "principal_refractive_indices": [2.123, 2.172, 2.172], "birefringence": 0.048, "reflectance_below_the_gap": 0.134, "electronic_polarisability_Å3_per_formula_unit": 19.8, "electronic_permittivity_tensor": [[4.72, 0, 0], [0, 4.72, 0], [0, 0, 4.51]], "born_charges_e": [{"site": "In", "mean": 2.55, "tensor": [[1.79, 0, 0], [0, 3.46, 0.27], [0, 0.8, 2.39]]}, {"site": "Se", "mean": -1.41, "tensor": [[-2.48, 0, 0], [0, -0.67, 0], [0, 0, -1.07]]}, {"site": "S", "mean": -1.84, "tensor": [[-2.08, 0, 0], [0, -1.59, -0.61], [0, -0.59, -1.86]]}]}, "ground_state": {"method": "r²SCAN+rVV10", "program": "dft", "energy_above_hull_meV_per_atom": 70, "magnetic_order": "none"}, "notes_on_the_results": {"notes": ["The field's k-mesh was a little too coarse. So HSE06's response is corrected by two thirds of the change that r²SCAN shows from that mesh to a converged one, since HSE06's electronic permittivity changed by about that share in our tests. Uncorrected, the mean electronic permittivity is 4.55."]}, "run_times": {"this_property": ["HSE06 single point (10 atoms, 16 k-points): 13 s on 16 vCPUs (AMD EPYC).", "HSE06 DFPT permittivity and Born charges with their ground state (10 atoms, 16 k-points): 6.7 min on 16 vCPUs (AMD EPYC).", "r²SCAN DFPT permittivity and Born charges with their ground state (10 atoms, 16 k-points): 69 s on 4 vCPUs (AMD EPYC).", "r²SCAN DFPT permittivity and Born charges with their ground state (10 atoms, 75 k-points, 75-point k-mesh for the density and further k-points of its own for the field's response): 13 s on 16 vCPUs (AMD EPYC).", "Together these used 2.0 vCPU-hours."]}}